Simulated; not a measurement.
{"formula": "NaBr", "space_group": "Fm-3m", "property": "relaxed structure and ground state", "method": {"name": "r²SCAN", "program": "ABINIT 10.8.3", "in_general": "The crystal is relaxed with density functional theory in ABINIT, a plane-wave PAW code, using r²SCAN, a meta-GGA functional, with spin. DFT starts from a learned potential's guess (PET-MAD or PET-OMat) where that lies near the starting structure, and from the starting structure too where the guess goes far. A few collinear magnetic orders are tried wherever a moment survives, and the relaxation keeps the starting symmetry unless such an order lowers it. All this is at 0 K, for perfectly ordered crystals, without zero-point energy, spin–orbit coupling, a Hubbard U or long-range dispersion forces. ABINIT's PAW files are the JTH set, which was made with PBE."}, "structure": {"cell": {"a": 5.953}, "sites": [["Na", "4a", 0, 0, 0], ["Br", "4b", 0.5, 0.5, 0.5]], "relaxed_in": "r²SCAN", "starting_structure": "a measured one from the Crystallography Open Database", "before_relaxation": {"space_group": "Fm-3m", "cell": {"a": 5.974}, "sites": [["Na", "4a", 0, 0, 0], ["Br", "4b", 0.5, 0.5, 0.5]]}}, "values": {"volume_Å3_per_atom": 26.37, "density_g_per_cm3": 3.24, "formation_energy_eV_per_atom": -1.804, "band_gap_eV": 4.97, "least_direct_gap_eV": 4.97, "magnetic_order": "none"}, "measured": ["Measured at 305 K: a = 5.974 Å (Deshpande, Acta Crystallographica, 1961; COD 9007464). The relaxed volume is 1.1% smaller."], "notes_on_the_results": {"notes": ["Relaxed NaBr: space group Fm-3m, 2 atoms in the primitive cell, 26.37 Å³ per atom, 3.24 g/cm³", "Neighbours: Na has 6 Br at 2.98 Å [NaBr₆ octahedron]. Br has 6 Na at 2.98 Å.", "Formation energy: −1.804 eV per atom, from bcc Na (space group Im-3m) and solid Br₂ (space group Cmce).", "Magnetism: no moments survive from a start with parallel spins.", "Band gap (r²SCAN): 4.97 eV, direct, at Γ."]}, "run_times": {"this_calculation": ["ABINIT, r²SCAN single point, 2 runs (2 atoms): 22 s (7×7×7 k-mesh) and 29 s (5×5×5 k-mesh, spin-polarised, light settings) on 16 vCPUs (AMD EPYC).", "The learned potential PET-OMat, finite-difference Hessian to precondition DFT's relaxation (2 atoms): 9 s on 4 vCPUs (AMD EPYC).", "ABINIT, r²SCAN relaxation (2 atoms, 5×5×5 k-mesh, 3 steps): 51 s on 16 vCPUs (AMD EPYC).", "ABINIT, r²SCAN single point with band energies (2 atoms, 6×6×6 k-mesh, bands at 47 k-points): 29 s on 16 vCPUs (AMD EPYC).", "Together these used 36 vCPU-minutes."]}}